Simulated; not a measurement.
{"formula": "FeN2F2", "space_group": "C2/m", "property": "altermagnetism and spin splitting", "method": {"name": "r²SCAN+rVV10", "program": "dft", "known_error": "Its classing of a given order agreed with a second analysis for all 137 antiferromagnets in our tests, so it is as sure as the calculated order and structure."}, "notes": ["These values belong to the calculated collinear order, which may well not be the real one, and another order would have others.", "The remaining notes are on the crystal's structure and ground state.", "Without a U, the gap in r²SCAN+rVV10 of a compound with moments on an open d shell can be several times too narrow.", "r²SCAN+rVV10 can choose the wrong magnetic order, or give one to a crystal that really has none."], "caution": "The crystal's structure or ground state is in some doubt; see the notes after the results.", "values": {"is_altermagnet": false, "largest_spin_moment_within_a_sphere_μB": 3.44}, "structure": {"cell": {"a": 5.752, "b": 3.249, "c": 7.926, "beta": 107.34}, "sites": [["Fe", "2a", 0, 0, 0], ["N", "4i", 0.4974, 0, 0.4314], ["F", "4i", 0.2894, 0, 0.8847]], "relaxed_in": "r²SCAN+rVV10", "starting_structure": "a calculated one from the Alexandria database"}, "ground_state": {"method": "r²SCAN+rVV10", "program": "dft", "energy_above_hull_meV_per_atom": 87, "magnetic_order": "antiferromagnetic"}, "notes_on_the_results": {"notes": ["In the calculated order, spins are opposed in all of the Fe–Fe pairs at 3.25 Å and in half at 3.30 Å. The real crystal's pattern can be another.", "It isn't an altermagnet, since a translation takes one spin's atoms to the other's, which makes the two spins' bands the same at every k-point. None of the orders that were searched is one.", "The remaining notes are on the crystal's structure and ground state.", "In its magnetic order, a distortion strains the crystal by up to 2.6% and shifts atoms by up to 0.07 Å, which is averaged out in the structure that is given."]}}